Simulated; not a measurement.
{"formula": "Ba6RhI3Br2", "space_group": "C2/m", "property": "band gap", "method": {"name": "HSE06, without phonons or spin–orbit coupling", "program": "dft", "known_error": "In our tests HSE06 left no gap in two magnets that are measured to have one of about 1 eV or more."}, "notes": ["The calculation keeps the crystal's symmetry, so it could miss a gap that needs orbitals or charges to order, or atoms to pair.", "Spin–orbit coupling, which is left out, can open a gap in a partly filled 4d or 5d shell.", "An atomic sphere holds only a third to three quarters of a 4d or 5d ion's spin.", "The remaining notes are on the crystal's structure and ground state.", "Without a U, r²SCAN+rVV10 can turn an insulating oxide or halide with moments into a metal.", "r²SCAN+rVV10 can give a metal moments that are too large, or that the real one lacks, and can choose the wrong order."], "structure": {"cell": {"a": 8.364, "b": 14.271, "c": 8.501, "beta": 108.39}, "sites": [["Ba", "4i", 0.2269, 0, 0.7732], ["Ba", "8j", 0.22, 0.1506, 0.2102], ["Rh", "2a", 0, 0, 0], ["I", "2d", 0, 0.5, 0.5], ["I", "4h", 0, 0.1842, 0.5], ["Br", "4g", 0, 0.3358, 0]], "relaxed_in": "r²SCAN+rVV10", "starting_structure": "a calculated one from the Alexandria database"}, "values": {"band_gap_eV": 0.0, "sizes_of_the_largest_moments_within_atomic_spheres_μB": {"Rh": 0.3, "Ba": 0.14}}, "ground_state": {"method": "r²SCAN+rVV10", "program": "dft", "energy_above_hull_meV_per_atom": 26, "band_gap_eV": 0.0, "band_gap_with_spin_orbit_eV": 0.0, "magnetic_order": "antiferromagnetic"}, "run_times": {"this_property": ["HSE06 single point with band energies (24 atoms, 6 k-points, bands at 10 k-points, spin-polarised): 74 s on 32 vCPUs (Intel Xeon).", "PBEsol+U single point (24 atoms, 4 k-points, spin-polarised): 26 s on 4 vCPUs (Intel Xeon).", "HSE06 single point (24 atoms, 6 k-points, spin-polarised): 31 s on 32 vCPUs (Intel Xeon).", "Together these used 58 vCPU-minutes."]}}